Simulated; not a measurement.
{"fragment": "W(C2H5)Br4", "formula": "WC2H5Br4", "face": "W(110)", "about": "Part of a network of reactions for the thermal atomic layer deposition of W on itself. The slab was cut from the crystal at rev-vdW-DF2's lattice (a = 3.172 Å), and is 6.7 Å thick, with its lowest 50% of atoms held. In rev-vdW-DF2's tests of this slab with Cl, CO and an adatom, a finer k-mesh than the energies' moved an energy of adsorption by up to 0.04 eV (2.1%), a wider cell (where the site was the same) by 0.010 eV (0.5%), and more held layers by 0.02 eV (0.8%), where the percentages are of those energies' mean size.", "method": "Plane-wave PAW DFT. rev-vdW-DF2 made the structures and vibrations, from starts that learned potentials proposed, and r²SCAN+rVV10, optB88-vdW and RPBE are single points on those structures. optB88-vdW is close kin to rev-vdW-DF2, so their agreement shows little, and RPBE has no dispersion, so it binds large fragments too weakly. A star marks what is adsorbed. Each fragment is alone in its cell on a clean face, where a film that grows is crowded and rough. Energies are electronic, with no zero-point energy unless they say so. The slab is W64, with its lowest 32 atoms held, in a cell of 1.14 nm² by 25 Å, with a dipole correction. Its k-mesh is 3×3 for structures and 3×3 for energies, which are extrapolated from a Gaussian smearing of 0.2 eV. Each energy had a search for lower electronic states. rev-vdW-DF2's also tested for a magnet, and the other methods have spin only where it found one. Free molecules and solids were relaxed in rev-vdW-DF2 too, in cells and meshes of their own, and each method has one cutoff for them and the slab. Atoms count as bonded within 1.22 times the sum of their covalent radii plus 0.1 Å, and hollows of different stacking aren't told apart. Wavenumbers are with the slab held still, so by the reduced mass the stretch of a bond to one of its atoms is too low, by up to about half where that atom is much the lighter.", "search": "The learned potential PET-MAD relaxed 112 starts, which were made by docking it at random sites. It then tried 96 changes to the lowest. Another learned potential relaxed 144 more starts. DFT relaxed 5 of the proposed structures.", "known_errors": ["Against 9 binding energies of H, O and small molecules on Ru, Rh and Ir, derived from measurements, the mean absolute error was 0.33 eV (29% of the mean size) in rev-vdW-DF2, 0.49 (43%) in r²SCAN+rVV10, 0.33 (29%) in optB88-vdW and 0.29 (25%) in RPBE. In rev-vdW-DF2, all of them were too strong. RPBE's error is mostly that of NH₃ and two alkanes, which it binds too weakly or not at all. In rev-vdW-DF2, 7 differences between them of over 0.2 eV (0.61 on average) were 25% off, and 100% had the right sign. So rev-vdW-DF2 missed our pass mark (0.2 eV and 25%, with differences under 50% off and 85% right in sign). Trends between faces are barely tested. No measured case had a halogen, a precursor or a large ligand, or was on Mo or a compound.", "In all 26 whole reactions that were checked against tabulated enthalpies (of metal halides, carbonyls and RuO₄), all four methods put the way from the gaseous precursor to the film too far uphill, by a mean 1.6 to 1.9 eV a molecule (47% to 57% of the mean size). Their spread doesn't show this error, and how it's shared among the steps is unknown.", "A random 75 early fragments were searched again, about three times as hard and from another seed. In rev-vdW-DF2 that found a state over 0.1 eV lower (3% of a mean formation energy) in 6 of them, by at most 0.8 eV. The larger ones among them had had about 50 to 65 starts on PET-MAD, where later ones have 112."], "first_starts_that_became_something_else_on_PET-MAD": {"W(C2H5)Br3* + Br*": 41, "W(C2H5)Br* + 3 Br*": 30, "W(C2H5)Br2* + 2 Br*": 12, "W(C2H5)* + 4 Br*": 1}, "run_times": ["a search for a fragment's poses with the learned potential PET-MAD (76 atoms): 988 s on 16 vCPUs (Intel Xeon).", "relaxations with a learned potential, and not DFT (76 atoms): 19 s on one shared H100.", "rev-vdW-DF2 relaxation of a slab, 6 runs (64 to 76 atoms): 78 to 2,201 s each on 16 vCPUs (AMD EPYC, Intel Xeon).", "rev-vdW-DF2 single point on a slab, with a search for lower electronic states, 2 runs (64 atoms): 122 to 322 s each on 16 vCPUs (AMD EPYC, Intel Xeon).", "r²SCAN+rVV10 single point on a slab, with a search for lower electronic states (64 atoms): 151 s on 16 vCPUs (AMD EPYC).", "optB88-vdW single point on a slab, with a search for lower electronic states (64 atoms): 45 s on 16 vCPUs (AMD EPYC).", "RPBE single point on a slab, with a search for lower electronic states (64 atoms): 29 s on 16 vCPUs (AMD EPYC)."]}